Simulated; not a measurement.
{"fragment": "cyclo[CH(O)CHCHCHCH]", "formula": "C5H5O", "face": "Ir(100)", "about": "Part of a network of reactions for the thermal atomic layer deposition of Ir on itself. The slab was cut from the crystal at rev-vdW-DF2's lattice (a = 3.859 Å), and is 7.7 Å thick, with its lowest 60% of atoms held. In rev-vdW-DF2 its surface energy is 22% above that of the lowest face that was tried, (111). In rev-vdW-DF2's tests of this slab with Cl, CO and an adatom, a finer k-mesh than the energies' moved an energy of adsorption by up to 0.009 eV (0.5%), a wider cell (where the site was the same) by 0.02 eV (0.9%), and more held layers by 0.06 eV (3.3%), where the percentages are of those energies' mean size. This face is as it was cut. A real clean Ir(100) takes on a denser, nearly hexagonal top layer, which many adsorbates undo, and which wasn't calculated.", "method": "Plane-wave PAW DFT. rev-vdW-DF2 made the structures and vibrations, from starts that learned potentials proposed, and r²SCAN+rVV10, optB88-vdW and RPBE are single points on those structures. optB88-vdW is close kin to rev-vdW-DF2, so their agreement shows little, and RPBE has no dispersion, so it binds large fragments too weakly. A star marks what is adsorbed. Each fragment is alone in its cell on a clean face, where a film that grows is crowded and rough. Energies are electronic, with no zero-point energy unless they say so. The slab is Ir80, with its lowest 48 atoms held, in a cell of 1.19 nm² by 25 Å, with a dipole correction. Its k-mesh is 2×2 shifted for structures and 3×3 shifted for energies, which are extrapolated from a Gaussian smearing of 0.2 eV. Each energy had a search for lower electronic states. rev-vdW-DF2's also tested for a magnet, and the other methods have spin only where it found one. Free molecules and solids were relaxed in rev-vdW-DF2 too, in cells and meshes of their own, and each method has one cutoff for them and the slab. Atoms count as bonded within 1.22 times the sum of their covalent radii plus 0.1 Å, and hollows of different stacking aren't told apart. Wavenumbers are with the slab held still, so by the reduced mass the stretch of a bond to one of its atoms is too low, by up to about half where that atom is much the lighter.", "search": "The learned potential PET-MAD relaxed 112 starts, which were made by docking it at random sites. It then tried 96 changes to the lowest. Another learned potential relaxed 144 more starts. DFT relaxed 2 of the proposed structures.", "known_errors": ["Against 9 binding energies of H, O and small molecules on Ru, Rh and Ir, derived from measurements, the mean absolute error was 0.33 eV (29% of the mean size) in rev-vdW-DF2, 0.49 (43%) in r²SCAN+rVV10, 0.33 (29%) in optB88-vdW and 0.29 (25%) in RPBE. In rev-vdW-DF2, all of them were too strong. RPBE's error is mostly that of NH₃ and two alkanes, which it binds too weakly or not at all. In rev-vdW-DF2, 7 differences between them of over 0.2 eV (0.61 on average) were 25% off, and 100% had the right sign. So rev-vdW-DF2 missed our pass mark (0.2 eV and 25%, with differences under 50% off and 85% right in sign). Trends between faces are barely tested. No measured case had a halogen, a precursor or a large ligand, or was on Mo or a compound.", "A random 75 early fragments were searched again, about three times as hard and from another seed. In rev-vdW-DF2 that found a state over 0.1 eV lower (3% of a mean formation energy) in 6 of them, by at most 0.8 eV. The larger ones among them had had about 50 to 65 starts on PET-MAD, where later ones have 112."], "first_starts_that_became_something_else_on_PET-MAD": {"cyclo[C(O)CHCHCHCH]* + H*": 14, "cyclo[CCH(O)CHCHCH]* + H*": 7, "CHCHCHCHCO* + H*": 3, "cyclo[CCHCH(O)CHCH]* + H*": 3, "others": 8}, "formation_energy_eV": {"reaction": "H2O(g) + 5 CH4(g) → cyclo[CH(O)CHCHCHCH]* + 8.5 H2(g)", "rev-vdW-DF2": 3.95, "r²SCAN+rVV10": 4.32, "optB88-vdW": 4.02, "RPBE": 6.28, "range": "2.33 eV, 50% of their mean size (0.37 eV without RPBE)", "signs": "agree"}, "in_rev-vdW-DF2": {"bonded": "O to 2 Ir; C to 1 Ir (×4)", "bonds_to_the_slab_Å": {"O1–Ir(s)": [2.12, 2.12], "C4–Ir(s)": [2.13], "C6–Ir(s)": [2.23], "C8–Ir(s)": [2.23], "C10–Ir(s)": [2.13]}, "own_bonds_Å": {"O1–C2": 1.44, "C2–C4": 1.53, "C4–C6": 1.44, "C6–C8": 1.49, "C2–C10": 1.53, "C8–C10": 1.44}, "bader_charge_e": -0.54, "bader_charges_e": {"O1": -0.93, "C2": 0.48, "C4": -0.1, "C6": -0.1, "C8": -0.1, "C10": -0.1}, "work_function_eV": {"clean": 5.81, "with_it": 4.86}, "d_band_centre_of_the_bonded_atoms_when_clean_eV": -2.02, "largest_move_of_a_slab_atom_Å": 0.15, "wavenumbers_cm-1": "119 159 209 330 349 413 437 501 560 570 714 732 812 830 856 885 941 950 960 969 1043 1044 1201 1232 1245 1284 1301 1340 2887 3045 3056 3079 3082", "poses_and_their_eV_above_it_on_the_structures_mesh": [["O to 2 Ir; C to 1 Ir (×4)", 0.0], ["O to 1 Ir; C to 1 Ir (×4)", 0.01]], "structure_Å": "O1 0.00 0.00 1.62; C2 0.00 -1.20 2.42; H3 0.00 -0.84 3.47; C4 -1.20 -2.11 2.18; H5 -2.15 -1.85 2.65; C6 -0.74 -3.47 2.09; H7 -1.31 -4.32 2.48; C8 0.74 -3.47 2.09; H9 1.31 -4.32 2.48; C10 1.20 -2.11 2.18; H11 2.15 -1.85 2.65; Ir(s) -1.43 0.11 0.06; Ir(s) 1.43 0.11 0.06; Ir(s) -1.41 -2.64 0.14; Ir(s) 1.41 -2.64 0.14"}, "run_times": ["a search for a fragment's poses with the learned potential PET-MAD (91 atoms): 694 s on 16 vCPUs (Intel Xeon).", "relaxations with a learned potential, and not DFT (91 atoms): 20 s on one shared H100.", "rev-vdW-DF2 relaxation of a slab, 3 runs (80 to 91 atoms): 58 to 220 s each on 16 vCPUs (AMD EPYC, Intel Xeon).", "rev-vdW-DF2 single point on a slab, with a search for lower electronic states, 4 runs (80 to 91 atoms): 29 to 791 s each on 16 vCPUs (AMD EPYC, Intel Xeon).", "r²SCAN+rVV10 single point on a slab, with a search for lower electronic states, 2 runs (80 to 91 atoms): 193 to 486 s each on 16 vCPUs (AMD EPYC, Intel Xeon).", "optB88-vdW single point on a slab, with a search for lower electronic states, 2 runs (80 to 91 atoms): 49 to 70 s each on 16 vCPUs (AMD EPYC).", "RPBE single point on a slab, with a search for lower electronic states, 2 runs (80 to 91 atoms): 56 to 122 s each on 16 vCPUs (AMD EPYC, Intel Xeon).", "rev-vdW-DF2 force constants of an adsorbate by finite differences in the DFT code, 2 runs (91 atoms): 825 to 932 s each on 16 vCPUs (AMD EPYC)."]}